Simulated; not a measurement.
{"formula": "Mg2Ni3Si", "space_group": "P6_3/mmc", "property": "plasma frequency and Fermi velocity", "method": {"name": "r²SCAN", "program": "The DFT code and BoltzTraP2 26.3.1", "known_error": "In our tests on 28 metals, its plasma frequencies missed the measured ones by 13% in the median and were mostly too high, most of all in the magnets Fe and FeSn, at 1.7 and 2.6 times the measured."}, "notes": ["BoltzTraP2 interpolated the bands from 1729 irreducible k-points. The sums over the Fermi surface are at 300 K, without spin–orbit coupling. The plasma frequency is Drude's, unscreened. All electrons are taken to have one mean free path λ, which isn't calculated. Correlations that make electrons heavier are left out."], "values": {"plasma_frequency_eV": 3.67, "rms_fermi_velocity_1e5_m_per_s": 4.04, "resistivity_times_mean_free_path_1e-16_ohm_m2": 16.7, "lowest_plasma_frequency_eV": 2.98, "highest_plasma_frequency_eV": 4.76, "resistivity_times_mean_free_path_along_best_axis_1e-16_ohm_m2": 10.2, "resistivity_times_mean_free_path_along_worst_axis_1e-16_ohm_m2": 24.5}, "structure": {"cell": {"a": 4.919, "c": 7.381}, "sites": [["Mg", "4f", "1/3", "2/3", 0.0632], ["Ni", "6h", 0.831, 0.662, 0.25], ["Si", "2a", 0, 0, 0]], "relaxed_in": "r²SCAN", "starting_structure": "a calculated one from the Alexandria database"}, "ground_state": {"method": "r²SCAN", "program": "dft", "energy_above_hull_meV_per_atom": 11, "magnetic_order": "none"}, "notes_on_the_results": {"notes": ["The plasma frequency is 2.98 eV in the ab plane and 4.76 along c, with a root mean square of 3.67. On their own k-mesh, these sums have 0.41 states per eV and atom at the Fermi level.", "The resistivity times λ is 24.5 × 10⁻¹⁶ Ω m² in the ab plane and 10.2 along c, with a harmonic mean of 16.7.", "The remaining notes are on the crystal's structure and ground state.", "The crystal lies 11 meV per atom above another structure of this formula, one from the Materials Project in space group R-3m."]}, "run_times": {"this_property": ["r²SCAN single point with band energies (12 atoms, 384 k-points, bands at 56 k-points): 16 s on 4 vCPUs (AMD EPYC).", "r²SCAN single point with band energies, 9 runs (12 atoms, 384 k-points): from 7 s (bands at 120 k-points) to 18 s (bands at 865 k-points) on 16 vCPUs, summing to 1.9 min.", "BoltzTraP2, band interpolation and Boltzmann transport, 5 runs (12 atoms, 9 bands): from 5 s (120 irreducible k-points) to 27 s (1,729 irreducible k-points) on 4 vCPUs (Intel Xeon), summing to 52 s.", "Together these used 35 vCPU-minutes."]}}